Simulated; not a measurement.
{"material": "amorphous SiO₂/largely crystalline HfO₂ with an oxide layer of 50% Dy and 50% Nb", "family": "dipole layers between amorphous silica and largely crystalline hafnia", "design": {"dopant": "Dy", "codopant": "Nb", "share": 50}, "added_cations_1e14_per_cm2": {"Dy": 3.63, "Nb": 3.63}, "method": "Learned potentials made this structure. NEP89 quenched the two films, and PET-MAD relaxed them, and then, with every mass set to 25 u, melted the middle of the stack at 5000 K, held it at 3200 K for 4.5 ps, cooled it to 1400 K in 9 ps and then to 100 K, and relaxed it. r²SCAN in our DFT code at 500 eV (PAW, Γ point, dipole correction) then relaxed it for up to 12 steps, towards 0.12 eV/Å. Atoms tagged 0 stayed where the potentials put them, and those tagged 2 moved as one body. The undoped stacks' and crystalline oxides' values were calculated beforehand in our DFT code, with the same PAW files. A threshold shift is the vacuum step of a blank, which is the same stack with a layer of HfO₂, less this stack's. The learned potential is poor for open 4f shells, so it melted Y in place of Dy, and only the DFT relaxation tells the two apart. There Dy is trivalent, with its 4f electrons held in the core, so their levels are left out of the gap.", "check_against_measurements": "This method missed its check: for six elements, differences between mean shifts were 0.32 V off, where 0.25 was allowed and predicting no change gives 0.44. That supports a large change's direction, and not its size. The other quantities are unchecked. Measured with Dy alone, in other stacks: about −0.25 V from a 1 nm cap, of which an unknown share reached the interface (Van Elshocht et al., Journal of Vacuum Science and Technology B 27, 209, 2009). No measured shift was compared for Nb.", "limits": "There is no silicon channel, gate metal or fixed charge, and the layer was put at the interface by hand. The potentials have no explicit long-range electrostatics. PET-MAD's energies favour large dipoles more than r²SCAN's do, so it probably exaggerates differences between layers. The slab's free faces can set its gap. The melt's height is fixed by an assumed volume for each oxide, which the added thickness mostly repeats.", "note": "This is one small glass. Its step scatters from glass to glass by 0.6 to 1.2 V, depending on the layer, so only the mean of many is a prediction. A state's shares are as our DFT code divides it among the atoms, and another division would give other shares.", "caution": "Some of these results are doubtful; see the notes after them.", "zero_of_the_shifts": "The blank only adds HfO₂ to HfO₂, which should shift nothing, yet its vacuum step lies 0.26 ± 0.05 V from that of the stack with no layer, for an unknown cause. So the zero of these shifts is unsure by about that much, and those from the blank were mostly more negative than the measured ones.", "threshold_shift_of_all_cells_V": {"mean": -0.308, "standard_error": 0.074, "cells": 126, "mean_from_the_stack_with_no_layer": -0.041}, "r2SCAN": {"vacuum_step_hafnia_less_silica_eV": -1.215, "slab_gap_eV": 3.267, "highest_filled_state_shares": {"Si": 0.0, "O": 0.94, "Hf": 0.01, "Dy": 0.03, "Nb": 0.01}, "lowest_empty_state_shares": {"Si": 0.01, "O": 0.31, "Hf": 0.03, "Dy": 0.01, "Nb": 0.64}, "threshold_shift_V": -0.328, "largest_force_left_eV_per_angstrom": 0.037, "dopants": {"Dy": {"effective_coordination_number": 5.95, "oxygen_bond_angstrom": 2.292, "share_of_its_oxygens_on_Si": 0.1, "share_of_its_oxygens_on_Hf": 0.65}, "Nb": {"effective_coordination_number": 4.52, "oxygen_bond_angstrom": 1.919, "share_of_its_oxygens_on_Si": 0.26, "share_of_its_oxygens_on_Hf": 0.47}}, "Si_O_Si_bridges": 45, "oxygens_on_one_Si": 6, "O_O_bonds": 0}, "structure_from_the_learned_potentials": {"cell_angstrom": [10.5, 10.5, 30.0], "elements": "Si O Si Si Si O O O O Si O O Si O O O O O Si O O Si O O Si Si O Si O Si O O O O Si O O Si O Si O O O Si Si O Si Si Si O Si O O O Si O O O O O O O O Si O O O O O Si O O Hf O Hf O O O O O O Hf O O O Hf Hf O Hf O O Hf Hf Hf O O Hf O Hf O O Hf Hf Hf O Hf O O O Hf O O Hf Hf Hf O O O O O O Hf O O Hf O O O O O O O O O O Hf O O Hf Hf O O O O O O Dy O Dy O O O O O Nb Dy O Nb O Nb O O O Nb O Dy O O", "tags": "000010011100010000011100110110011101101110000110110000111001101111001000221212122212212122222111211121122122221122122121122111222221111112111111111111111111111111111111", "positions_angstrom": [[8.664, 9.329, 6.493], [10.185, 8.838, 6.432], [7.684, 6.596, 6.346], [7.259, 2.282, 8.772], [8.848, 8.585, 11.35], [2.057, 10.131, 6.414], [5.978, 1.662, 7.978], [2.607, 5.835, 11.732], [4.564, 7.579, 12.31], [2.828, 2.352, 9.38], [9.453, 3.037, 5.499], [3.985, 9.291, 7.889], [4.941, 5.082, 6.519], [10.34, 0.302, 9.691], [10.035, 4.465, 7.748], [1.264, 8.725, 8.478], [8.048, 9.364, 8.013], [1.68, 3.224, 8.545], [7.469, 8.053, 8.812], [3.295, 10.108, 12.649], [3.628, 7.355, 9.848], [1.927, 10.1, 13.648], [6.226, 5.941, 6.003], [8.746, 0.332, 5.883], [5.236, 4.427, 9.484], [3.98, 6.53, 11.216], [8.416, 2.32, 7.657], [9.243, 0.922, 10.758], [4.086, 3.304, 9.615], [5.539, 1.998, 6.432], [4.389, 0.881, 6.162], [0.172, 5.533, 12.865], [10.192, 8.283, 10.499], [7.954, 1.559, 10.03], [3.386, 0.126, 7.203], [2.805, 1.492, 10.806], [0.584, 4.995, 10.214], [2.026, 5.938, 6.367], [8.665, 10.171, 11.59], [3.217, 10.427, 11.023], [6.693, 3.705, 9.364], [6.88, 1.986, 5.51], [7.811, 8.13, 5.745], [4.512, 8.522, 9.19], [0.859, 4.606, 8.662], [9.942, 1.946, 11.806], [0.579, 2.385, 12.894], [1.22, 8.806, 6.856], [1.213, 5.007, 11.731], [4.191, 6.998, 14.937], [9.922, 4.499, 6.119], [8.8, 5.603, 5.724], [1.813, 5.718, 7.968], [5.887, 7.891, 8.672], [9.864, 8.516, 14.008], [1.542, 3.451, 12.13], [5.565, 9.496, 14.839], [4.932, 5.23, 8.123], [3.539, 5.602, 5.901], [1.905, 9.561, 10.74], [1.295, 1.064, 13.506], [0.9, 5.006, 5.603], [4.521, 9.781, 10.304], [0.644, 9.37, 9.799], [7.688, 8.005, 10.401], [8.901, 7.953, 12.809], [4.967, 3.49, 6.208], [1.839, 7.519, 6.114], [2.814, 9.658, 14.933], [8.409, 1.913, 6.086], [7.998, 6.759, 7.96], [3.024, 1.074, 8.447], [6.277, 5.255, 22.975], [7.389, 3.505, 22.684], [4.583, 0.009, 20.331], [10.11, 0.002, 22.487], [5.335, 4.424, 18.58], [7.719, 1.756, 24.498], [0.631, 3.412, 18.932], [4.91, 1.752, 24.45], [10.109, 3.498, 22.483], [3.613, 0.002, 24.074], [3.43, 1.717, 20.751], [2.14, 0.001, 22.682], [7.39, 0.007, 22.685], [9.961, 6.967, 20.408], [1.025, 1.752, 22.964], [6.026, 8.794, 20.847], [1.027, 8.752, 22.966], [2.468, 8.753, 24.496], [2.468, 1.755, 24.49], [8.865, 3.502, 24.072], [1.027, 5.251, 22.965], [1.987, 5.117, 19.06], [0.722, 8.72, 20.686], [0.564, 0.255, 18.665], [6.278, 8.756, 22.973], [8.712, 5.224, 20.589], [7.284, 8.702, 19.182], [2.978, 4.954, 17.024], [4.861, 0.005, 22.491], [4.488, 7.013, 20.421], [9.716, 3.477, 20.368], [8.864, 0.004, 24.074], [7.721, 5.253, 24.501], [1.924, 1.712, 19.315], [10.162, 1.753, 24.443], [4.911, 5.254, 24.449], [2.139, 7.002, 22.683], [6.274, 1.755, 22.974], [5.9, 7.12, 18.89], [0.505, 6.617, 18.617], [3.613, 7.001, 24.075], [3.611, 3.502, 24.074], [9.887, 10.432, 20.368], [10.108, 7.001, 22.483], [4.911, 8.752, 24.446], [5.938, 10.299, 18.697], [2.468, 5.252, 24.495], [8.723, 1.714, 20.417], [5.396, 4.134, 15.776], [8.867, 7.003, 24.074], [7.721, 8.759, 24.5], [5.988, 1.841, 20.542], [4.591, 3.537, 20.385], [8.244, 8.491, 17.022], [4.86, 7.003, 22.49], [10.163, 5.25, 24.44], [4.86, 3.502, 22.491], [2.14, 3.504, 22.678], [10.163, 8.748, 24.442], [5.966, 5.25, 20.874], [3.513, 8.793, 20.437], [8.555, 6.981, 18.864], [7.964, 3.531, 18.76], [7.277, 1.559, 18.842], [0.761, 5.283, 20.816], [7.389, 7.006, 22.69], [7.244, 3.652, 16.492], [7.18, 5.368, 19.158], [3.16, 3.276, 18.848], [7.386, 5.522, 17.105], [8.703, 8.714, 20.637], [0.702, 1.662, 20.898], [3.379, 5.163, 20.634], [9.796, 7.158, 14.968], [9.46, 10.455, 16.767], [10.2, 5.258, 16.385], [4.548, 0.076, 16.732], [3.892, 8.619, 17.206], [0.866, 8.892, 13.376], [5.092, 5.409, 10.769], [8.228, 1.802, 16.884], [0.36, 8.563, 17.01], [4.139, 3.416, 16.989], [4.603, 6.591, 17.041], [0.035, 3.199, 14.199], [4.302, 8.524, 14.028], [8.148, 4.311, 14.735], [9.849, 4.954, 14.593], [3.167, 6.785, 18.835], [3.26, 0.273, 18.666], [9.42, 9.843, 14.748], [9.64, 7.186, 17.061], [3.294, 1.938, 16.337], [2.133, 8.756, 18.568], [5.748, 2.153, 17.446], [8.463, 10.373, 18.793]]}, "structure_after_r2SCAN": {"cell_angstrom": [10.5, 10.5, 30.0], "elements": "Si O Si Si Si O O O O Si O O Si O O O O O Si O O Si O O Si Si O Si O Si O O O O Si O O Si O Si O O O Si Si O Si Si Si O Si O O O Si O O O O O O O O Si O O O O O Si O O Hf O Hf O O O O O O Hf O O O Hf Hf O Hf O O Hf Hf Hf O O Hf O Hf O O Hf Hf Hf O Hf O O O Hf O O Hf Hf Hf O O O O O O Hf O O Hf O O O O O O O O O O Hf O O Hf Hf O O O O O O Dy O Dy O O O O O Nb Dy O Nb O Nb O O O Nb O Dy O O", "tags": "000010011100010000011100110110011101101110000110110000111001101111001000221212122212212122222111211121122122221122122121122111222221111112111111111111111111111111111111", "positions_angstrom": [[8.664, 9.329, 6.493], [10.185, 8.838, 6.432], [7.684, 6.596, 6.346], [7.259, 2.282, 8.772], [8.87, 8.542, 11.349], [2.057, 10.131, 6.414], [5.978, 1.662, 7.978], [2.611, 5.76, 11.684], [4.525, 7.514, 12.319], [2.834, 2.347, 9.385], [9.453, 3.037, 5.499], [3.985, 9.291, 7.889], [4.941, 5.082, 6.519], [10.327, 0.281, 9.686], [10.035, 4.465, 7.748], [1.264, 8.725, 8.478], [8.048, 9.364, 8.013], [1.68, 3.224, 8.545], [7.469, 8.053, 8.812], [3.34, 10.052, 12.648], [3.626, 7.351, 9.843], [1.959, 9.989, 13.607], [6.226, 5.941, 6.003], [8.746, 0.332, 5.883], [5.242, 4.421, 9.477], [3.97, 6.495, 11.195], [8.416, 2.32, 7.657], [9.226, 0.885, 10.755], [4.091, 3.302, 9.599], [5.539, 1.998, 6.432], [4.389, 0.881, 6.162], [0.193, 5.438, 12.847], [10.214, 8.263, 10.495], [7.938, 1.528, 10.025], [3.386, 0.126, 7.203], [2.862, 1.478, 10.808], [0.556, 4.975, 10.207], [2.026, 5.938, 6.367], [8.674, 10.127, 11.596], [3.248, 10.409, 11.039], [6.702, 3.704, 9.36], [6.88, 1.986, 5.51], [7.811, 8.13, 5.745], [4.512, 8.522, 9.19], [0.859, 4.606, 8.662], [9.931, 1.912, 11.793], [0.621, 2.296, 12.841], [1.22, 8.806, 6.856], [1.221, 4.934, 11.702], [4.18, 6.769, 14.907], [9.922, 4.499, 6.119], [8.8, 5.603, 5.724], [1.813, 5.718, 7.968], [5.887, 7.891, 8.672], [9.954, 8.361, 13.976], [1.56, 3.369, 12.055], [5.58, 9.264, 14.846], [4.932, 5.23, 8.123], [3.539, 5.602, 5.901], [1.918, 9.579, 10.736], [1.305, 0.943, 13.417], [0.9, 5.006, 5.603], [4.544, 9.766, 10.305], [0.654, 9.364, 9.804], [7.702, 7.983, 10.397], [8.948, 7.865, 12.787], [4.967, 3.49, 6.208], [1.839, 7.519, 6.114], [2.796, 9.523, 14.924], [8.409, 1.913, 6.086], [7.998, 6.759, 7.96], [3.024, 1.074, 8.447], [6.424, 5.005, 22.931], [7.536, 3.255, 22.64], [4.73, -0.238, 20.292], [10.257, -0.248, 22.443], [5.466, 4.192, 18.536], [7.867, 1.506, 24.454], [0.779, 3.174, 18.893], [5.058, 1.502, 24.406], [10.256, 3.248, 22.438], [3.76, -0.248, 24.029], [3.569, 1.469, 20.719], [2.288, -0.249, 22.637], [7.538, -0.243, 22.641], [10.11, 6.728, 20.367], [1.173, 1.502, 22.92], [6.177, 8.554, 20.797], [1.174, 8.502, 22.922], [2.616, 8.503, 24.452], [2.615, 1.505, 24.445], [9.012, 3.252, 24.027], [1.174, 5.001, 22.92], [2.143, 4.876, 19.032], [0.87, 8.478, 20.643], [0.706, 0.019, 18.63], [6.425, 8.506, 22.929], [8.86, 4.988, 20.547], [7.436, 8.466, 19.128], [3.096, 4.722, 17.006], [5.008, -0.245, 22.446], [4.642, 6.77, 20.379], [9.862, 3.244, 20.33], [9.012, -0.246, 24.029], [7.869, 5.003, 24.456], [2.075, 1.47, 19.28], [10.31, 1.503, 24.399], [5.059, 5.004, 24.405], [2.286, 6.752, 22.638], [6.422, 1.505, 22.93], [6.042, 6.893, 18.839], [0.665, 6.398, 18.578], [3.761, 6.751, 24.03], [3.758, 3.252, 24.029], [10.029, 10.197, 20.33], [10.255, 6.751, 22.439], [5.058, 8.502, 24.402], [6.073, 10.056, 18.642], [2.615, 5.002, 24.451], [8.866, 1.486, 20.375], [5.492, 3.906, 15.733], [9.014, 6.752, 24.03], [7.868, 8.508, 24.456], [6.128, 1.6, 20.497], [4.741, 3.293, 20.345], [8.398, 8.295, 16.998], [5.007, 6.753, 22.446], [10.31, 5.0, 24.395], [5.007, 3.252, 22.447], [2.287, 3.254, 22.634], [10.31, 8.498, 24.398], [6.114, 5.01, 20.826], [3.663, 8.549, 20.404], [8.705, 6.738, 18.815], [8.103, 3.304, 18.712], [7.419, 1.331, 18.797], [0.907, 5.042, 20.77], [7.536, 6.756, 22.646], [7.338, 3.437, 16.446], [7.322, 5.133, 19.117], [3.307, 3.033, 18.822], [7.458, 5.294, 17.064], [8.85, 8.47, 20.586], [0.848, 1.418, 20.854], [3.526, 4.915, 20.6], [9.887, 7.001, 14.933], [9.624, 10.265, 16.768], [10.286, 5.084, 16.362], [4.669, -0.146, 16.735], [3.994, 8.377, 17.148], [0.94, 8.742, 13.311], [5.107, 5.401, 10.758], [8.332, 1.571, 16.855], [0.516, 8.359, 16.982], [4.251, 3.176, 16.95], [4.725, 6.341, 16.992], [0.14, 3.089, 14.18], [4.257, 8.342, 14.078], [8.228, 4.138, 14.698], [9.914, 4.813, 14.567], [3.324, 6.546, 18.805], [3.4, 0.018, 18.645], [9.551, 9.683, 14.744], [9.801, 6.995, 17.037], [3.395, 1.693, 16.321], [2.274, 8.511, 18.558], [5.846, 1.924, 17.425], [8.601, 10.153, 18.769]]}, "notes_on_the_results": {"known_limit": "Where our DFT code holds a lanthanide's 4f shell in the core, it uses pslibrary's PAW files with an added f projector. That projector was set by agreement with VASP, so a repeat in VASP isn't wholly independent. "}, "run_times": ["melt and quench of 2 cells with the learned potential PET-MAD, 64 runs (168 atoms): 1,987 to 5,715 s each on 4 vCPUs (AMD EPYC, Intel Xeon).", "r²SCAN relaxation in our DFT code, 127 runs (168 atoms): 121 to 622 s each on 16 vCPUs (AMD EPYC, Intel Xeon).", "HSE06 single point in our DFT code, 4 runs (168 atoms): 424 to 1,151 s each on 16 vCPUs (AMD EPYC, Intel Xeon)."]}